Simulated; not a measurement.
{"material": "amorphous Sb₂₅Ag₇Se₆₈", "nominal_atomic_percent": {"Ag": 7.0, "Sb": 25.0, "Se": 68.0}, "how_its_cells_were_made": "The learned potential PET-MAD-S 1.6 cooled 6 melts of about 100 atoms (starting temperature 1000 to 1100 K) at 7.8 to 9 K/ps, under 1 GPa and with its pressure corrected to DFT's, to 45% of their starting temperature, and then to 300 K in a few ps. VASP, in r²SCAN+rVV10 without spin, then relaxed each glass's atoms and volume at 0 K. The melts were cooled under a load, which was chosen to bring six trial glasses near their measured densities. So fast a quench leaves more disorder than a real glass has, and the composition may really crystallise or unmix.", "cell": "Number 3 of 6. One cell's values scatter about the glass's.", "atoms_in_the_cell": {"Ag": 7, "Sb": 25, "Se": 68}, "structure": {"method": "A learned potential's quench, last relaxed in r²SCAN+rVV10 by our DFT code.", "cubic_cell_side_angstrom": 14.176, "positions_angstrom": {"Ag": [[2.88, 6.11, 9.97], [13.17, 11.08, 1.48], [3.22, 5.24, 0.99], [12.54, 10.37, 4.25], [3.0, 1.2, 12.3], [13.78, 4.19, 7.82], [10.43, 4.28, 10.48]], "Sb": [[1.5, 11.2, 11.41], [13.83, 0.6, 0.63], [2.65, 12.76, 1.2], [8.14, 6.56, 0.49], [13.33, 7.8, 11.82], [0.24, 8.44, 7.78], [10.61, 13.1, 1.59], [9.93, 1.38, 5.47], [5.27, 11.95, 4.59], [2.05, 9.9, 4.23], [6.54, 5.47, 3.61], [9.78, 1.05, 12.49], [5.01, 1.7, 1.66], [2.61, 5.78, 5.2], [3.33, 8.63, 14.03], [9.16, 9.43, 11.25], [0.17, 14.16, 9.21], [8.25, 11.52, 7.28], [6.61, 1.58, 7.02], [10.64, 12.58, 9.72], [12.92, 7.2, 1.77], [6.58, 12.22, 0.65], [6.28, 7.52, 11.03], [11.32, 3.64, 0.66], [5.83, 8.17, 7.42]], "Se": [[11.53, 11.96, 6.15], [4.24, 4.26, 3.1], [13.03, 0.51, 6.77], [12.58, 5.98, 10.1], [3.21, 2.81, 0.17], [8.66, 0.48, 0.64], [10.1, 4.39, 6.4], [1.91, 11.56, 6.36], [1.46, 6.09, 7.62], [7.6, 0.95, 10.99], [9.41, 9.43, 1.54], [12.02, 0.59, 10.2], [1.04, 13.77, 11.99], [2.61, 1.08, 7.6], [3.89, 2.15, 5.72], [13.77, 11.47, 8.63], [4.43, 10.83, 1.63], [11.48, 9.48, 0.41], [5.37, 5.98, 9.03], [12.01, 7.51, 8.41], [3.33, 0.24, 3.11], [10.44, 9.95, 6.97], [11.51, 6.09, 13.99], [5.94, 5.75, 13.08], [0.39, 2.88, 9.99], [13.07, 4.34, 4.55], [1.11, 9.98, 13.76], [2.45, 7.53, 1.93], [6.97, 13.18, 3.03], [7.14, 3.17, 10.36], [12.04, 0.82, 2.6], [4.36, 7.71, 5.18], [7.4, 9.31, 13.15], [11.34, 3.41, 8.16], [4.03, 12.17, 9.38], [13.75, 4.6, 2.3], [3.48, 10.44, 7.79], [0.44, 0.84, 5.13], [4.11, 11.04, 11.43], [2.61, 6.17, 12.75], [7.5, 2.02, 4.63], [9.22, 12.45, 11.84], [0.74, 11.96, 3.13], [9.51, 3.69, 12.82], [7.93, 4.26, 1.78], [9.04, 0.99, 7.86], [2.54, 3.35, 10.63], [0.03, 8.37, 4.73], [7.28, 10.16, 9.46], [9.7, 12.84, 4.82], [5.64, 3.59, 12.18], [4.89, 14.04, 13.82], [4.26, 4.26, 6.62], [10.17, 9.02, 3.77], [8.74, 6.87, 10.66], [1.25, 8.28, 10.34], [0.31, 5.91, 13.22], [10.92, 6.83, 3.49], [3.91, 1.58, 9.42], [0.74, 3.21, 5.43], [13.16, 2.6, 13.32], [12.29, 13.01, 13.72], [12.51, 10.98, 10.57], [7.05, 10.09, 5.38], [6.37, 7.59, 2.09], [8.11, 7.2, 6.58], [8.07, 4.98, 7.47], [5.79, 13.24, 6.81]]}}, "density": {"method": "The volume that VASP's r²SCAN+rVV10 gave after the learned potential's quench.", "known_error": "It was about 4% under the measured density in 32 chalcogenide glasses and films.", "g_per_cm3": 5.34}, "thermal_conductivity": {"method": "Calculated by the harmonic theory of Allen and Feldman, in r²SCAN+rVV10 without spin, by our plane-wave PAW DFT code. That relaxed the cell's atoms again at its volume, to 0.003 eV/Å, and found its force constants by perturbation theory, at 420 eV and Γ. They were interpolated to 4×4×4 wavevectors. The long-ranged forces of the Born charges are left out in this cell, where the filled and empty levels at that k-point, which may be a defect's, lie within 0.5 eV, and the levels there are smeared by 0.05 eV. A mode's diffusivity sums its couplings to the others by the heat flux, and we gave that sum's delta function a Gaussian's standard deviation of 0.33 meV, which is four spacings of the lower half of the modes. The modes have Bose–Einstein statistics, and the structure is frozen at every temperature. Anharmonicity, the long free paths of sound waves, any electrons' heat and a film's interfaces are left out.", "known_error": "It usually reads low, and it failed its check on changes. For about 35 chalcogenide glasses and films at room temperature, it gave a median of about 0.75 of the measured value, and 0.6 to 1.15 for eight in ten. Most bulk selenides read about 0.7, as did Ge₂Sb₂Te₅, the best-measured film, while one laboratory's films and two Te-rich glasses mostly read high. It followed the changes among bulk Ge–Ga–Se glasses, but among like tellurides it did worse than assuming none. Other temperatures are unchecked, and many such glasses soften or crystallise below 600 K.", "cautions": ["Some of these results are doubtful; see the notes after them."], "at_300_k_w_per_m_k": 0.191, "along_x_y_and_z_at_300_k_w_per_m_k": [0.167, 0.22, 0.186], "by_temperature_w_per_m_k": {"100 K": 0.175, "150 K": 0.184, "200 K": 0.188, "250 K": 0.19, "300 K": 0.191, "400 K": 0.192, "500 K": 0.192, "600 K": 0.192}, "notes_on_the_results": {"cautions": ["In this cell, some interpolated modes away from Γ are imaginary, and are left out.", "In this cell, halving or doubling the Gaussian changes the value at 100 K by 11%."]}}, "run_times": ["r²SCAN+rVV10 relaxation, perturbation theory and Allen–Feldman sums in our DFT code (100 atoms): 3,847 s on 16 vCPUs (AMD EPYC)."]}